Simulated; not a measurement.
{"formula": "BaLaZn10", "space_group": "Pmmm", "property": "relaxed structure and formation energy", "method": {"name": "r²SCAN", "program": "dft", "known_error": "On alloys and other crystals with few anions or none in our tests, it missed measured formation enthalpies by 0.05 eV per atom and volumes by 1.5% on average. Its competing phases and elements may have used any of our builds. Put on one zero, their energies agreed within 0.13 meV per atom in nine of ten, but about one magnetic run in fifty ended in another state."}, "notes": ["A learned potential took the relaxation's first steps, and DFT finished it. No distortion of lower symmetry was looked for, except any that an order of spins or orbitals brings, so the crystal may be unstable against one.", "The hull is built from a list of measured and predicted phases of these elements, in the same method. Most of those were relaxed by a learned potential and then loosely by DFT, which in a few left the potential's cell as it was.", "The states at the Fermi level are averaged over about 0.1 eV.", "A label such as Zn1 counts that element's sites, in the structure's order.", "The formation energy is relative to bcc Ba, double hcp La and hcp Zn.", "Our list of phases has no other structure of this formula, so none was compared."], "structure": {"cell": {"a": 4.217, "b": 5.542, "c": 9.609}, "sites": [["Ba", "1a", 0, 0, 0], ["La", "1g", 0, 0.5, 0.5], ["Zn", "1d", 0.5, 0, 0.5], ["Zn", "1f", 0.5, 0.5, 0], ["Zn", "2q", 0, 0, 0.3364], ["Zn", "2r", 0, 0.5, 0.171], ["Zn", "4v", 0.5, 0.2594, 0.2627]], "relaxed_in": "r²SCAN", "before_relaxation": {"source": "a calculated one from the Alexandria database", "space_group": "Pmmm", "cell": {"a": 4.313, "b": 5.597, "c": 9.647}, "sites": [["Ba", "1a", 0, 0, 0], ["La", "1g", 0, 0.5, 0.5], ["Zn", "1d", 0.5, 0, 0.5], ["Zn", "1f", 0.5, 0.5, 0], ["Zn", "2q", 0, 0, 0.3376], ["Zn", "2r", 0, 0.5, 0.1713], ["Zn", "4v", 0.5, 0.2588, 0.2633]]}}, "values": {"formation_energy_eV_per_atom": -0.265, "energy_above_hull_meV_per_atom": 39, "cohesive_energy_eV_per_atom": 1.99, "band_gap_eV": 0.0, "states_at_fermi_level_per_eV_per_atom": 0.35, "unenhanced_sommerfeld_coefficient_mJ_per_K2_per_mol_of_atoms": 0.83, "density_g_per_cm3": 6.88, "volume_Å3_per_atom": 18.71, "magnetic_order": "none", "dimensions_of_bonding": 3, "is_polar": false, "nearest_neighbours_Å": {"Zn–Zn": 2.63, "La–Zn": 3.16, "Ba–Zn": 3.22}, "neighbours": {"Ba": "18 Zn at 3.22 to 3.59 Å", "La": "18 Zn at 3.16 to 3.48 Å", "Zn1": "8 Zn (4 at 2.63 and 4 at 2.70 Å) and 4 La at 3.48 Å [icosahedron]", "Zn2": "8 Zn (4 at 2.67 and 4 at 2.86 Å) and 4 Ba at 3.48 Å [distorted icosahedron]", "Zn3": "9 Zn (6 at 2.63 to 2.65 and 3 at 3.14 to 3.19 Å), 2 La at 3.19 Å and 1 Ba at 3.23 Å", "Zn4": "9 Zn (6 at 2.65 to 2.67 and 3 at 3.19 to 3.29 Å), 1 La at 3.16 Å and 2 Ba at 3.22 Å", "Zn5": "8 Zn at 2.65 to 2.88 Å, 2 La at 3.38 Å and 2 Ba at 3.59 Å [icosahedron]"}, "lowest_mixture_of_other_formulas": [{"formula": "BaZn5", "space_group": "Cmcm", "share_of_atoms": 0.5, "formation_energy_eV_per_atom": -0.26, "structure_is_from": "the Materials Project"}, {"formula": "LaZn4", "space_group": "Cmcm", "share_of_atoms": 0.292, "formation_energy_eV_per_atom": -0.372, "structure_is_from": "the Materials Project"}, {"formula": "La3Zn22", "space_group": "I4_1/amd", "share_of_atoms": 0.208, "formation_energy_eV_per_atom": -0.314, "structure_is_from": "the Materials Project"}], "energy_above_that_mixture_meV_per_atom": 39}, "notes_on_the_results": {"notes": ["The relaxed crystal is itself among the listed phases, one from Alexandria.", "No lower state came from starting with parallel spins."]}, "run_times": {"relaxation_and_ground_state": ["The learned potential PET-MAD, first guess at the structure, which DFT may not use (12 atoms): 10 s on 4 vCPUs (AMD EPYC).", "r²SCAN single point, 5 runs (12 atoms): from 12 s (150 k-points, light settings) to 28 s (392 k-points) on 4 vCPUs (AMD EPYC), summing to 1.7 min.", "r²SCAN relaxation, 2 runs (12 atoms): 13 s (168 k-points, 5 steps) and 14 s (392 k-points, 4 steps) on 16 vCPUs (AMD EPYC).", "r²SCAN single point with band energies (12 atoms, 210 k-points, bands at 192 k-points): 12 s on 16 vCPUs (AMD EPYC).", "Together these used 18 vCPU-minutes."]}}